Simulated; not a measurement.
{"formula": "BiSb2Se4", "space_group": "Cmcm", "property": "optical response and colour of a metal", "method": {"name": "r²SCAN+rVV10", "program": "dft", "known_error": "In our tests on 21 metals, its reflectance near 633 nm missed the measured one by 4 percentage points in the median, but by 19 to 28 in copper, TiN and AuAl₂, and in an earlier test by 38 in VN."}, "notes": ["The spectrum is that of independent particles, without local fields or spin–orbit coupling. The free electrons' damping isn't calculated, but taken as 0.1 eV. The transitions between bands are smeared by 0.1 eV, and their lifetimes, which would smooth peaks and dips, are left out.", "A reflectance is a flat surface's at normal incidence, and the colour is that of its mirror reflection in daylight. They and ε are means over polarisations. The film is free-standing and has that mean ε, and the sunlight is AM1.5G. The sphere is far smaller than the wavelength, and a value for a range is a mean over photon energy.", "The lowest plasmon is taken as the first energy at which ε₁ rises through zero with an ε₂ under 2, or under 5 if that zero is sharp. The strongest peak of energy loss can lie far higher. Over 8 eV ε₁ often grazes zero, so the plasmon can be many eV wide, and another zero could have counted. Its energy hasn't been tested against measurement."], "values": {"unscreened_plasma_energy_of_free_electrons_eV": 3.16, "least_unscreened_plasma_energy_over_polarisations_eV": 2.72, "polarisation_of_plasmon_and_onset": "along a", "lowest_plasmon_eV": 16.9, "interband_onset_eV": null, "reflectance_percent": {"450 nm": 58, "550 nm": 57, "633 nm": 55, "650 nm": 54}, "permittivity_at_633_nm": {"ε1": 6.9, "ε2": 28}, "interband_ε2": {"0.5 eV": 58, "0.75 eV": 31, "1 eV": 20, "1.25 eV": 24, "1.5 eV": 26, "2 eV": 28, "3 eV": 19, "5 eV": 5.2}, "colour_CIELAB": {"L*": 80, "a*": 0, "b*": -1, "C*": 1}, "sunlight_absorbed_by_an_opaque_piece_percent": 44, "daylight_through_a_10_nm_film_percent": 17, "width_of_hyperbolic_range_eV": 0.04, "absorption_of_a_small_sphere_in_water_um2_per_um3": {"400 to 700 nm": 11, "700 to 1350 nm": 4.2}, "mean_interband_ε2_from_800_to_2500_nm": 28}, "structure": {"cell": {"a": 4.134, "b": 13.321, "c": 13.884}, "sites": [["Bi", "4c", 0, 0.0999, 0.25], ["Sb", "8f", 0, 0.3641, 0.0577], ["Se", "4a", 0, 0, 0], ["Se", "4c", 0, 0.456, 0.25], ["Se", "8f", 0, 0.2718, 0.6217]], "relaxed_in": "r²SCAN+rVV10", "starting_structure": "a calculated one from the Alexandria database"}, "ground_state": {"method": "r²SCAN+rVV10", "program": "dft", "energy_above_hull_meV_per_atom": 106, "magnetic_order": "none"}, "notes_on_the_results": {"notes": ["The free electrons' plasma energy is 3.16 eV (3.7 along a, 3.0 along b and 2.7 along c). The plasmon is given for light polarised along a, where the crystal conducts best. That polarisation's ε₁ first rises through zero at 1.28 eV, but with an ε₂ of 29 that is too damped to count as a plasmon. The lowest zero that is sharp, or has little loss, is the plasmon at 16.90 eV.", "Up to 8 eV, the mean ε₂ of the transitions between bands has a local peak of 27 at 2.0 eV. For light polarised along a, the ε₂ of the transitions between bands is already over 1 at 0.3 eV, the lowest energy that is looked at, so no onset is given. A clear window, in which it stays under 1 just above the plasmon, is looked for only where the plasmon lies under 5 eV.", "At 633 nm, by axis, ε is 0.85 + 28i along a, 6.8 + 37i along b and 13 + 17i along c. Depending on the polarisation, it reflects 59% along a, 61% along b and 46% along c, a contrast of 14 points by the unrounded values.", "The absorption of a small sphere of it in water has no strong, clear peak between 0.5 and 5 eV, but rises to 100 μm² per μm³ by 5 eV. The sphere's plasmon needs ε₁ near −3.5 and a small ε₂.", "From 2.00 eV to 3.17 eV, ε₁ is negative for one polarisation and positive for another, and that is the widest of several such stretches. But to count as hyperbolic it has to be larger in size than ε₂ in both, and no such range is 0.05 eV wide. Within that stretch it comes nearest at 2.72 eV, where ε is −8.2 + 22i along a, −8.1 + 18i along b and 9.3 + 21i along c."]}, "run_times": {"this_property": ["r²SCAN+rVV10 single point with independent-particle optics (14 atoms, 192 k-points, 217 bands, k·p interpolation between the k-points): 1.8 min on 16 vCPUs (AMD EPYC)."]}}